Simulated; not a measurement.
{"formula": "Mn5Co", "space_group": "Cmmm", "property": "surface energy and work function", "of": {"face": "(0 0 1)", "terminations": ["3 Mn, with Mn2Co at 2.12 Å beneath it as cut", "Mn2Co, with 3 Mn at 2.12 Å beneath it as cut"]}, "method": {"name": "r²SCAN on a slab", "program": "dft", "known_error": "In our r²SCAN tests on four faces of Fe and Ni, work functions were 0.25 to 1.0 eV too low, and Fe's mean surface energy matched measurement; other magnets' are untested."}, "notes": ["The slab was started in the crystal's magnetic order, and no other was tried at the face.", "The surface stress is rough: in our test on one face of a metal, it went from 0.8 to 1.9 N/m with the mesh and the thickness.", "The moments are sizes, for each element's outermost atoms, however deep those lie. Each is within a sphere whose radius is about 0.4 of its atom's shortest bond, so a change in that bond at the face changes the value by that alone.", "The cut breaks 41.7 Mn–Mn (2.60 to 3.00 Å) and 20.8 Mn–Co (2.58 to 3.00 Å) bonds per nm², for the two new faces together.", "The slab's two sides differ, so its energy and stress are their means, and any pair of numbers is in the order of the terminations.", "The slab is bare and stoichiometric. A learned potential (PET-OMat) chose its cut and starting positions, from which r²SCAN relaxed it, with its middle held. A reconstruction may have been missed, and no other thickness was tried.", "The remaining notes are on the crystal's structure and ground state.", "r²SCAN puts the magnetic metals Cr, Fe and Co too low in energy beside many of their compounds, so one that has been made can seem unstable, most of all where that element is among its competing phases.", "r²SCAN can give a metal moments that are too large, or that the real one lacks, and can choose the wrong order.", "r²SCAN's large moments on Mn made several metals' volumes over 5% too large in our tests."], "caution": "The crystal's structure or ground state is in some doubt; see the notes after the results.", "structure": {"cell": {"a": 4.245, "b": 9.043, "c": 4.244}, "sites": [["Mn", "2a", 0, 0, 0], ["Mn", "4i", 0, 0.3375, 0], ["Mn", "4j", 0, 0.1666, 0.5], ["Co", "2c", 0.5, 0, 0.5]], "relaxed_in": "r²SCAN", "starting_structure": "a calculated one from the Alexandria database", "slab": {"atoms": 36, "thickness_A": 12.7, "surface_cell": {"a": 4.25, "b": 9.04, "gamma": 90.0}}}, "values": {"mean_surface_energy_J_per_m2": 1.8, "work_function_eV": [4.61, 4.49], "mean_tensile_surface_stress_averaged_over_directions_N_per_m": 0.8, "outer_atoms_move_out_from_slab_middle_A": [{"Mn": -0.04}, {"Mn": 0.03, "Co": -0.16}], "moment_within_spheres_of_topmost_atoms_μB": [{"Mn": 3.82, "Co": 1.77}, {"Mn": 3.91, "Co": 1.79}], "their_moment_within_spheres_in_the_crystal_μB": [{"Mn": 3.6, "Co": 1.78}, {"Mn": 3.61, "Co": 1.78}]}, "ground_state": {"method": "r²SCAN", "program": "dft", "energy_above_hull_meV_per_atom": 52, "magnetic_order": "antiferromagnetic"}, "notes_on_the_results": {"notes": ["The remaining notes are on the crystal's structure and ground state.", "The crystal's relaxation moved far from the starting structure."]}, "run_times": {"this_property": ["The learned potential PET-OMat, first guess at the structure, which DFT may not use (12 atoms): 9 s on 4 vCPUs (Intel Xeon).", "The learned potential PET-OMat, screening and relaxations of candidate slabs, 3 runs (at most 96 atoms): from 64 s (1 face) to 3.8 min (13 faces) on 16 vCPUs, summing to 6.4 min.", "r²SCAN relaxation in a fixed cell, 4 runs (spin-polarised, cell with vacuum): from 51 s (36 atoms, 36 k-points, 5 steps) to 6.1 min (36 atoms, 36 k-points, 6 steps) on 16 vCPUs, summing to 10 min.", "r²SCAN single point, 7 runs (spin-polarised): from 19 s (12 atoms, 1,352 k-points) to 4.0 min (36 atoms, 78 k-points, cell with vacuum) on 16 vCPUs, summing to 11 min.", "Together these used 7.2 vCPU-hours.", "These runs were for 4 cuts of its faces together."]}}